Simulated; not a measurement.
{"formula": "CdGeP2", "space_group": "I-42d", "property": "barrier to an ion's migration", "of": {"ion": "Cd", "charge": 2, "mechanism": "vacancy", "path": "the easiest"}, "method": {"name": "HSE06 in a supercell, on paths from nudged elastic bands in the learned potential PET-MAD", "program": "The DFT code, with UPET 0.3.1 and ASE 3.30 for the paths", "known_error": "In our tests on 21 barriers of charged defects in insulators, nearly all of them vacancies, HSE06 missed the measured one by 0.16 eV on average and was too low in 17, where r²SCAN missed by 0.13 eV."}, "notes": ["The barrier is the least energy, above the lowest form of one isolated vacancy, at which the hops that were found join into an endless path. The energy to make the vacancy, its binding to other defects, and zero-point motion are left out.", "The potential's own values and the size corrections come from structures that the learned potential PET-MAD relaxed and DFT didn't. The potential was trained on r²SCAN, and has no notion of charge.", "Each energy has its own size correction, for the strain between the defect and its periodic copies, which the potential finds in a cell of 320 atoms. By a sum over point charges, the charge's interaction with its copies makes the barrier too high by about 0.5 eV divided by the static permittivity, which wasn't calculated.", "HSE06 samples the supercell's whole zone with one special k-point.", "The search follows a limited number of forms and hops, and can miss a lower path.", "Fixed settings of the search for hops, unless a run says otherwise: BFGS relaxes the defect's forms to 0.015 eV/Å or for 150 steps, whichever comes first. A band starts with 5 to 9 images between its ends, and has springs of 1 eV/Å² and the improved tangent. FIRE moves it to 0.3 eV/Å or for 25 steps, and then, with its top image climbing and looser limits for the others, to 0.04 eV/Å or for 80 steps. A band that passes a resting place is split there. A top image that hasn't settled is then moved on its own, by BFGS. A hop is given up if its ends relax to other places, if over 0.12 eV/Å is left on its top image, or if an atom jumps over 2.2 Å between images. In a larger cell BFGS relaxes each form and saddle to 0.01 eV/Å or for 110 steps, with a saddle kept from moving along its band. Any band still running 120 minutes into the search is stopped, and so is any relaxation at 180 minutes.", "Fixed settings of DFT's correction of a hop: it takes up to 10 quasi-Newton steps, which start from the potential's force constants and move no atom over 0.2 Å. They end once the next is predicted to change the energy by under 0.02 eV, or 0.06 after the last that is allowed, and that change is added. A saddle whose first forces reach 0.15 eV/Å (rms) is also tested by a step off it, if any step is left. HSE06 takes its own such steps after the semilocal functional's, from that one's geometry and force constants wherever it has settled the cell.", "The remaining notes are on the crystal's structure and ground state.", "The gap in r²SCAN is typically 20 to 30% too narrow, by our tests."], "values": {"barrier_eV": 0.96, "path_crosses_the_crystal": "in all three directions", "hops_calculated_in_DFT": [{"between": "two Cd sites", "length_Å": 3.95, "direction": "along ⟨201⟩", "saddle_above_the_lowest_form_eV": 0.96}], "neighbours_of_the_moving_ion": {"at_the_limiting_saddle": "3 P at 2.44 to 2.61 Å, 1 more P at 2.96 Å and 2 Ge at 3.25 to 3.44 Å", "nearest_other_atom_there": "P at 3.52 Å", "nearest_P_there_had_they_not_moved": "2.19 to 2.64 Å", "nearest_P_when_it_is_on_its_lattice_site": "4 at 2.56 Å"}, "size_correction_in_the_barrier_eV": -0.02, "by_the_learned_potential_alone": {"barrier_eV": 0.95, "energies_along_the_limiting_hop_without_size_correction_eV": [0.0, 0.26, 0.79, 0.97, 0.89, 0.72, 0.46, 0.17, 0.0], "limiting_hop_bows_by_Å": 0.5}}, "structure": {"cell": {"a": 5.762, "c": 10.826}, "sites": [["Cd", "4a", 0, 0, 0], ["Ge", "4b", 0, 0, 0.5], ["P", "8d", 0.2836, 0.25, 0.125]], "relaxed_in": "r²SCAN", "starting_structure": "a measured one from the Crystallography Open Database"}, "ground_state": {"method": "r²SCAN", "program": "dft", "energy_above_hull_meV_per_atom": 0, "magnetic_order": "none"}, "notes_on_the_results": {"notes": ["The supercell has 64 atoms and repeats every 11.5 Å, with the crystal's lattice held. The vacancy is made by removing Cd²⁺, against a uniform background charge, so no polaron goes with it. The lattice is r²SCAN's, and HSE06's own could give another barrier. The potential has no notion of charge, so its own energies may be those of another charge.", "For the vacancy, DFT's energy is that of a structure which the potential relaxed and DFT didn't, since DFT's forces on it were already small.", "For comparison, r²SCAN by the DFT code puts the limiting saddle 0.96 eV above the same form of the vacancy, with the same correction for the cell's size, where HSE06 has 0.96. The semilocal functional's forces were already small for the vacancy and the saddle, which it left as the potential had relaxed them.", "On the vacancy as the potential had relaxed it, HSE06 found forces of 0.05 eV/Å (rms), so small that the gain from relaxing was only estimated. On the saddle as the potential had relaxed it, HSE06 found forces of 0.06 eV/Å (rms), and took 1 step, which moved atoms by up to 0.15 Å.", "In the supercell the potential has 0.97 eV for the saddle that limits its own easiest path, and on the same structures, with no atom moved, a second potential, PET-OMat, has 0.92 eV."]}, "run_times": {"this_property": ["HSE06 single point, 4 runs: from 9 s (8 atoms, 32 k-points) to 74 s (63 atoms, 1 k-point, charged cell) on 16 vCPUs (AMD EPYC), summing to 3.6 min.", "r²SCAN single point, 3 runs: from 3 s (8 atoms, 32 k-points) to 32 s (63 atoms, 1 k-point, charged cell) on 4 vCPUs (AMD EPYC), summing to 66 s.", "The learned potential PET-MAD, relaxations and nudged elastic bands for a vacancy's hops (63 atoms, at least 1 path, minima and saddles relaxed again with 319 atoms): 63 s on 16 vCPUs (Intel Xeon).", "The learned potential PET-MAD, finite-difference Hessian to precondition DFT's steps, 2 runs (63 atoms): 40 to 41 s each on 4 vCPUs (AMD EPYC).", "Together these used 84 vCPU-minutes."]}}